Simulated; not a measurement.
{"formula": "ScIrAl2", "space_group": "Cmcm", "property": "Mössbauer parameters", "of": {"nucleus": "193Ir"}, "method": {"name": "r²SCAN", "program": "dft", "known_error": "These runs use's own PAW data, which differ from the ground state's."}, "notes": ["Spin–orbit coupling is left out, which can move the gradients at and beside Ir. In our tests it moved some heavy elements' by next to nothing, and Bi's in Bi₂Se₃ by over half."], "values": {"sites": {"Ir": {"isomer_shift_mm_per_s": 1.38, "quadrupole_splitting_mm_per_s": -1.19, "Vzz_1e21_V_per_m2": -7.75, "asymmetry": 0.03, "Vzz_axis": "along a"}}}, "structure": {"cell": {"a": 4.107, "b": 9.554, "c": 7.025}, "sites": [["Sc", "4c", 0, 0.0701, 0.25], ["Ir", "4c", 0, 0.7871, 0.25], ["Al", "8f", 0, 0.353, 0.0529]], "relaxed_in": "r²SCAN", "starting_structure": "a calculated one from the Alexandria database"}, "ground_state": {"method": "r²SCAN", "program": "dft", "energy_above_hull_meV_per_atom": 75, "magnetic_order": "none"}, "notes_on_the_results": {"notes": ["The parameters are for atoms at rest. Velocities are for the γ ray of 73 keV. The splitting has the sign of eQVzz, for the ground level's tabulated quadrupole moment Q of +751 mb (Stone, IAEA, INDC(NDS)-0833, 2021).", "By Löwdin's projections in the DFT code, Ir's d orbitals hold 8.23 electrons, and dxy + dx²−y² − (dxz + dyz)/2 − dz² is 0.00, with z along the axis of Vzz. These counts move charge from anions to cations, so they compare only between sites with like neighbours, and to about 0.03 electron. A positive imbalance makes Vzz more positive, but uneven p orbitals, which aren't counted, often outweigh it.", "The isomer shift is against Ir metal, from the density at the nucleus by a straight line that is fitted to the measured shifts of 7 sites. So few sites make the known error itself unsure, and five of them are complex ions, which we calculated in salts of our own choice."]}, "run_times": {"this_property": ["r²SCAN single point with electric field gradients (8 atoms, 2,880 k-points): 63 s on 4 vCPUs (Intel Xeon).", "r²SCAN single point with electric field gradients on a coarser k-mesh as a check (8 atoms, 1,344 k-points): 42 s on 4 vCPUs (Intel Xeon).", "r²SCAN single point (8 atoms, 800 k-points): 41 s on 4 vCPUs (Intel Xeon).", "Together these used 9.7 vCPU-minutes."]}}